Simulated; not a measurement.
{"formula": "CsLi2Br3", "space_group": "Immm", "property": "band gap", "method": {"name": "HSE06, without phonons or spin–orbit coupling, but for the values that name the coupling", "program": "dft"}, "values": {"band_gap_eV": 5.61, "gap_type": "direct", "valence_top_at": "Γ", "conduction_bottom_at": "Γ", "least_direct_gap_eV": 5.61, "band_gap_with_spin_orbit_eV": 5.53}, "structure": {"cell": {"a": 4.655, "b": 5.577, "c": 13.09}, "sites": [["Cs", "2a", 0, 0, 0], ["Li", "4i", 0, 0, 0.3076], ["Br", "2c", 0.5, 0.5, 0], ["Br", "4j", 0.5, 0, 0.221]], "relaxed_in": "r²SCAN+rVV10", "starting_structure": "a calculated one from the Materials Project"}, "ground_state": {"method": "r²SCAN+rVV10", "program": "dft", "energy_above_hull_meV_per_atom": 4, "band_gap_eV": 5.08, "magnetic_order": "none"}, "notes_on_the_results": {"notes": ["The gap with spin–orbit coupling is HSE06's, less the 0.08 eV that the coupling takes from the gap in r²SCAN on this structure."], "on_the_method": {"known_error": "In our tests on ten ionic halides to which it gave 4 to 6 eV, HSE06 was 1.1 to 2.6 eV narrower than the measured band gap."}}, "run_times": {"this_property": ["HSE06 single point with band energies (6 atoms, 32 k-points, bands at 3 k-points): 5 s on 16 vCPUs (AMD EPYC).", "r²SCAN single point, 2 runs (6 atoms): 6 s (48 k-points) and 8 s (240 k-points) on 4 vCPUs (AMD EPYC).", "r²SCAN single point with band energies, 2 runs (6 atoms, 48 k-points): 6 s (bands at 4 k-points) and 10 s (bands at 78 k-points) on 4 vCPUs (AMD EPYC).", "r²SCAN+SOC single point with band energies (6 atoms, 48 k-points, with a search for the band edges over many further k-points): 6 s on 16 vCPUs (AMD EPYC).", "Together these used 4.9 vCPU-minutes.", "Of these, the runs added for a study of the band edges with spin–orbit coupling (methods run: r²SCAN, r²SCAN+SOC) used 3.6 vCPU-minutes.", "A calculation may also rest on runs that weren't added for it."]}}